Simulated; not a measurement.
{"formula": "CdZnSe2", "space_group": "Pmn2_1", "property": "lattice thermal conductivity", "of": {"temperature_K": 600}, "method": {"name": "the phonons' Boltzmann equation with three-phonon, four-phonon and isotope scattering, and wave-like tunnelling between branches, on forces from r²SCAN+rVV10", "program": "The DFT code, phono3py 4.13 and FourPhonon 1.3, with our own scripts for the force constants", "known_error": "In our tests near 300 K, some in PBEsol, crystals that were too anharmonic for this method or had imaginary modes came out at 0.3 to 4 times the measured value."}, "notes": ["Cd and Zn are ordered here on sites with like surroundings, over which a real sample may mix them at random. The conductivity is the ordered model's. Scattering by disorder is left out, so the disordered alloy's may be several times lower, above all where it mixes unlike masses.", "An element's sites are numbered in the order in which the structure lists them.", "Wavevectors q are in the reciprocal axes of the conventional cell.", "The remaining notes are on the crystal's structure and ground state.", "The gap in r²SCAN+rVV10 is typically 20 to 30% too narrow, by our tests."], "caution": "Some of these results are doubtful; see the notes after them.", "structure": {"cell": {"a": 4.119, "b": 7.26, "c": 6.751}, "sites": [["Cd", "2a", 0, 0.0935, 0], ["Zn", "2a", 0, 0.4228, 0.4973], ["Se", "2a", 0, 0.1042, 0.6106], ["Se", "2a", 0, 0.4351, 0.1325]], "relaxed_in": "r²SCAN+rVV10", "starting_structure": "a calculated one from the Alexandria database"}, "values": {"conductivity_W_per_m_K": null}, "ground_state": {"method": "r²SCAN+rVV10", "program": "dft", "energy_above_hull_meV_per_atom": 17, "magnetic_order": "none"}, "notes_on_the_results": {"notes": ["The conductivity isn't settled, since in displacements as large as thermal motion's at 600 K the cubic forces are 31.8% of the harmonic ones, and we trust force constants of the lattice at rest only up to 30%. Its phonons' widths are on average 4.9% of their frequencies. The fitted force constants give no imaginary phonon.", "The solution itself came to 2.05 W/(m K), as a mean over directions. That and the figures below may be far off, and count as no values. In our tests, crystals that were too anharmonic mostly came out at 0.4 to 0.9 times their measured conductivities, but CuI at 4 times. The force constants were fitted to the forces in 178 randomly displaced supercells, with Born charges found by perturbation theory with r²SCAN.", "By direction, the solution came to 2.33 W/(m K) along a, 1.83 along b and 1.97 along c.", "The heat capacity is 1.62 MJ/(m³ K). In displacements as large as classical thermal motion's, the cubic forces are 32% of the harmonic ones. The strongest bonds set that figure, which says little of a loosely held atom. Over all the modes, most of which carry little heat, the phonons' widths are on average 4.9% of their frequencies, and would be 3.1% without four-phonon scattering. Four-phonon collisions make 31% of the scattering of those that carry the heat.", "Half of the heat is carried by phonons below 31 cm⁻¹, and nine tenths below 98, in a spectrum that reaches 236. Half is carried by free paths of over 24 nm, in modes that hold 1.1% of the heat capacity. Half is carried by phonons that are faster than 1.7 km/s, and half by those that live longer than 15 ps. These medians follow whichever modes still carry the heat, so more scattering can raise them.", "By frequency, in steps of 20 cm⁻¹ from zero, the shares of the heat are 27, 34, 14, 10, 7 and 5%, with 4% above 120. By branch, counted from the lowest at each wavevector, the first 6 carry 23, 26, 16, 3, 4 and 4%, and the other 18 together 24%.", "These are the 8 modes with the largest shares of the heat on this mesh of 1,377 wavevectors, each with its number of equivalent wavevectors, its frequency, speed and lifetime, and their joint share: branch 3 at q = (1/17, 0, 0), ×2, 19 cm⁻¹, 3.8 km/s, 67 ps, 2.5%; branch 3 at q = (0, 1/9, 0), ×2, 20 cm⁻¹, 3.9 km/s, 54 ps, 2.4%; branch 3 at q = (1/17, 1/9, 0), ×4, 27 cm⁻¹, 3.7 km/s, 29 ps, 2.0%; branch 2 at q = (1/17, 0, 0), ×2, 9 cm⁻¹, 1.9 km/s, 220 ps, 1.9%; branch 3 at q = (0, 0, 1/9), ×2, 24 cm⁻¹, 4.1 km/s, 35 ps, 1.9%; branch 2 at q = (0, 0, 1/9), ×2, 10 cm⁻¹, 1.7 km/s, 170 ps, 1.7%; branch 2 at q = (1/17, 1/9, 1/9), ×8, 17 cm⁻¹, 2.0 km/s, 47 ps, 1.7%; branch 1 at q = (1/17, 1/9, 1/9), ×8, 16 cm⁻¹, 1.7 km/s, 62 ps, 1.6%. The modes nearest Γ also stand for the longer waves that the mesh misses, so their shares, and those of the lowest frequencies, depend on the mesh. The four-phonon rates are sampled at random, so the lifetime and share of a mode that is scattered mostly that way can be far off.", "It would be 52% higher without four-phonon scattering, 1% higher with one isotope of each element, and 1% lower by relaxation times, which treat every collision as resisting the flow. Tunnelling between modes gives 7% of it, or 0.14 W/(m K), which is left out of the shares of the heat above. Our own correction for the longest sound waves, which phono3py's mesh samples poorly, gives 11% of the conductivity. In grains of 100 nm, whose walls scatter every phonon, it is 1.45 W/(m K), or 71% as much. Of the heat in those grains, tunnelling aside, half is carried below 43 cm⁻¹ and nine tenths below 108, and the lowest three branches carry 51%. With the bulk crystal's tunnelling, the conductivity within such a grain is 1.68 W/(m K) along a, 1.30 along b and 1.37 along c. Tunnelling isn't calculated again for the mean values without four-phonon scattering, with one isotope of each element and in grains, but is held at 0.14 W/(m K).", "By the fitted force constants, the lowest optical mode at Γ is 33 cm⁻¹, moving the atoms mostly along a, with 64% of its kinetic energy on Cd and 35% on Se (32% on Se1); and the lowest mode of the waves that double the cell, at q = (0, 1/2, 0), is 29 cm⁻¹, moving the atoms mostly along a, with 62% of its kinetic energy on Cd and 37% on Se (36% on Se1). Under 40 cm⁻¹ the fit can be off by tens of cm⁻¹, and can hide a weak instability.", "At 600 K its phonons are strongly damped. Heat then also shifts their frequencies, which is left out, and can change the value by a third or more.", "A separate calculation of its harmonic spectrum, by frozen waves, found no imaginary mode at its own wavevectors.", "The remaining notes are on the crystal's structure and ground state.", "Another structure of this formula, one built by analogy in space group I-42d, lies 13 meV per atom below the crystal."]}, "run_times": {"this_property": ["Drawing of randomly displaced supercells: 1 s on 4 vCPUs (Intel Xeon).", "r²SCAN+rVV10 single point, 138 runs: from 7 s (32 atoms, 2×2×2 k-mesh) to 36 s (40 atoms, 3×3×3 k-mesh) on 16 vCPUs, summing to 33 min.", "r²SCAN+rVV10 single point, 44 runs: from 19 s (24 atoms, 2×2×2 k-mesh) to 33 s (24 atoms, 12 k-points) on 4 vCPUs (AMD EPYC), summing to 20 min.", "r²SCAN DFPT permittivity and Born charges with their ground state (8 atoms, 128 k-points, further k-points of its own for the field's response): 1.7 min on 16 vCPUs (AMD EPYC).", "phono3py and FourPhonon, phonon Boltzmann transport with three-phonon scattering and randomly sampled four-phonon processes, after a fit of force constants to given forces (8 atoms, 1,377 three-phonon q-points): 3.8 min on 16 vCPUs (AMD EPYC).", "Together these used 12 vCPU-hours."]}}